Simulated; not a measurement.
{"formula": "CsBrO3", "space_group": "R3m", "property": "Seebeck coefficient against doping and temperature", "of": {"carriers": "holes"}, "method": {"name": "Boltzmann equation at a constant relaxation time, on r²SCAN's bands with spin–orbit coupling", "program": "The DFT code and BoltzTraP2 26.3.1", "known_error": "In our only tests with gaps over 1 eV in r²SCAN, on three oxides and TiCoSb, whose gaps reach 2.2 eV, it fell short of all 14 measured coefficients, typically by a third."}, "notes": ["BoltzTraP2 interpolated the bands from 110 k-points that symmetry leaves distinct, and misses further points near the edges by about 1 meV.", "Each mass is that of one parabolic band with as many holes and the same conductivity or Seebeck coefficient.", "The values without an axis are for grains of all orientations side by side.", "While one sign of carrier conducts, the coefficient depends on how the relaxation time changes with energy, and not on its length. The second set of values has scattering in proportion to the density of states, which in doped crystals missed measurements by more, nearly always falling short, and sometimes had the wrong sign.", "Doping only moves the Fermi level in the static crystal's bands, which is crude at 10²¹ per cm³. Phonon drag and polarons are left out, and whether the crystal can be so doped or so heated isn't calculated.", "The remaining notes are on the crystal's structure and ground state.", "The gap in r²SCAN is typically 20 to 30% too narrow, by our tests."], "caution": "Some of these results are doubtful; see the notes after them.", "structure": {"cell": {"a": 6.514, "c": 8.23}, "sites": [["Cs", "3a", 0, 0, 0], ["Br", "3a", 0, 0, 0.468], ["O", "9b", 0.1344, 0.8656, 0.3848]], "relaxed_in": "r²SCAN", "starting_structure": "a calculated one from the Materials Project"}, "values": {"net_doping_per_cm3": [1e+18, 1e+19, 1e+20, 1e+21], "seebeck_coefficient_microvolt_per_K": {"300 K": [628, 430, 240, 98], "600 K": [752, 554, 358, 184], "900 K": [819, 621, 424, 234]}, "seebeck_coefficient_with_scattering_by_density_of_states_microvolt_per_K": {"300 K": [558, 360, 170, 27], "600 K": [660, 462, 266, 88], "900 K": [729, 530, 333, 143]}, "seebeck_coefficient_by_axis_microvolt_per_K": {"a": {"300 K": [628, 431, 241, 110], "600 K": [772, 574, 379, 209], "900 K": [842, 644, 447, 257]}, "c": {"300 K": [627, 430, 239, 91], "600 K": [738, 540, 344, 165], "900 K": [799, 601, 404, 213]}}, "conductivity_over_relaxation_time_1e18_per_ohm_m_s": {"300 K": [0.0097, 0.097, 0.94, 7.2], "600 K": [0.0066, 0.066, 0.64, 5.5], "900 K": [0.0045, 0.045, 0.44, 4.0]}, "conductivity_over_relaxation_time_by_axis_1e18_per_ohm_m_s": {"a": {"300 K": [0.0057, 0.057, 0.55, 4.3], "600 K": [0.0041, 0.041, 0.41, 3.6], "900 K": [0.0031, 0.031, 0.31, 2.9]}, "c": {"300 K": [0.018, 0.18, 1.7, 13], "600 K": [0.011, 0.11, 1.1, 9.2], "900 K": [0.0072, 0.072, 0.71, 6.2]}}, "fermi_level_below_the_valence_band_top_eV": {"300 K": [-0.13, -0.07, 0.0, 0.1], "600 K": [-0.32, -0.2, -0.08, 0.05], "900 K": [-0.56, -0.38, -0.2, -0.01]}, "conductivity_mass_in_electron_masses": {"300 K": [2.9, 2.9, 3.0, 3.9], "600 K": [4.3, 4.3, 4.4, 5.1], "900 K": [6.3, 6.3, 6.4, 7.0]}, "seebeck_mass_in_electron_masses": {"300 K": [2.8, 2.8, 2.9, 3.5], "600 K": [3.7, 3.7, 3.8, 4.2], "900 K": [4.2, 4.2, 4.2, 4.3]}, "highest_power_factor_over_relaxation_time_1e10_W_per_m_K2_s": {"300 K": 7.1, "600 K": 19, "900 K": 22}, "doping_at_that_power_factor_per_cm3": {"300 K": 7e+20, "600 K": 1e+21, "900 K": 1e+21}, "seebeck_coefficient_at_that_power_factor_microvolt_per_K": {"300 K": 117, "600 K": 184, "900 K": 234}, "gap_of_these_bands_eV": 4.51}, "ground_state": {"method": "r²SCAN", "program": "dft", "energy_above_hull_meV_per_atom": 135, "magnetic_order": "none"}, "notes_on_the_results": {"notes": ["The bands have a gap of 4.51 eV, against a gap of 4.59 eV without spin–orbit coupling.", "Within 0.3 eV of their top, the valence bands have maxima at the zone-boundary point k = (0, 0, 1.5) (one valley) and at the zone-boundary point k = (0, 0, 1.5) (one valley, 0.18 eV lower). Here k is in the reciprocal axes of the conventional cell. Valleys with a barrier of under 15 meV between them count as one.", "The highest power factor is sought among the dopings of 10¹⁷ to 10²¹ per cm³ that give the coefficient the carriers' own sign, and leave the Fermi level within 0.5 eV of the gap. At 600 and 900 K it is still rising at one of those limits."]}, "run_times": {"this_property": ["r²SCAN+SOC single point with band energies (5 atoms, 108 k-points, bands at 58 k-points): 17 s on 4 vCPUs (Intel Xeon).", "r²SCAN+SOC single point with band energies (5 atoms, 108 k-points, bands at 76 k-points): 8 s on 16 vCPUs (AMD EPYC).", "BoltzTraP2, band interpolation and Boltzmann transport (5 atoms, 14 bands, 110 irreducible k-points): 6 s on 4 vCPUs (AMD EPYC).", "BoltzTraP2, band interpolation and search for valleys (5 atoms, 14 bands, 110 irreducible k-points): 2 s on 4 vCPUs (AMD EPYC).", "Together these used 3.8 vCPU-minutes."]}}